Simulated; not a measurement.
{"subject": "diamond with Si on 1.56% of the C sites (2.8×10²¹ cm⁻³)", "series": ["Dopants on 1.56% of the C sites of diamond (2.8×10²¹ cm⁻³)", "Si in diamond"], "host": {"name": "diamond", "space_group": "Fd-3m", "conventional_vectors_ang": {"a": [3.56, 0.0, 0.0], "b": [0.0, 3.56, 0.0], "c": [0.0, 0.0, 3.56]}, "about": "Its lattice was relaxed beforehand in our DFT code, with r²SCAN.", "conduction_edge_at": "0.73 of the way from Γ to X", "valence_edge_at": "Γ"}, "cell": {"about": "One neutral dopant in a periodic cell with the undoped lattice, so the dopants form an ordered array, all of them substitutional, with no pairs, clusters or compensating defects. It doesn't show whether so much can be dissolved, or how much of it would be active in a real sample. In particular, one neutral dopant can't form a negative DX centre by taking another's electron.", "formula": "C63Si", "nearest_dopants_apart_ang": 7.1, "vectors_ang": [[7.119, 0.0, 0.0], [0.0, 7.119, 0.0], [0.0, 0.0, 7.119]]}, "structure": {"method": "r²SCAN in VASP 6.6.1 (our patched build), on a k-mesh of 4×4×4, shifted off Γ, with our own optimiser. PBEsol first relaxed 6 starts with no symmetry in a cell of 64 atoms: the dopant on its site, with its neighbours moved out or in, with a bond broken in either of two ways, and shaken. r²SCAN then relaxed the lowest few there, each with the symmetry that it nearly had, and the best once more with no symmetry and a bond stretched. A form with less symmetry is taken only if it's lower by about 0.03 eV. In r²SCAN, a dopant whose valence differs from the replaced atom's began with a moment, and unless one is given lost it, or was lower without it. A hybrid's own relaxation, which wasn't run, might trap a carrier that this leaves free.", "site": "C site, beside 4 C", "point_group": "-43m", "keeps_the_site's_symmetry": true, "dopant's_move_ang": 0.0, "bonds_ang": ["C 1.717", "C 1.717", "C 1.717", "C 1.717"], "the_replaced_atom's_bonds_ang": ["C 1.541", "C 1.541", "C 1.541", "C 1.541"], "atoms_near_the_dopant_ang": ["Si 0.000 0.000 0.000", "C -0.991 -0.991 -0.991", "C -0.991 0.991 0.991", "C 0.991 -0.991 0.991", "C 0.991 0.991 -0.991", "C -0.012 1.809 1.809", "C 0.012 1.809 -1.809", "C 0.012 -1.809 1.809", "C -0.012 -1.809 -1.809", "C 1.809 -0.012 1.809", "C 1.809 0.012 -1.809", "C 1.809 1.809 -0.012", "C 1.809 -1.809 0.012", "C -1.809 0.012 1.809", "C -1.809 -0.012 -1.809", "C -1.809 1.809 0.012", "C -1.809 -1.809 -0.012", "C 2.675 -0.890 -0.890", "C 2.675 0.890 0.890", "C -2.675 -0.890 0.890", "C -2.675 0.890 -0.890", "C -0.890 2.675 -0.890", "C -0.890 -2.675 0.890", "C -0.890 -0.890 2.675", "C -0.890 0.890 -2.675", "C 0.890 2.675 0.890", "C 0.890 -2.675 -0.890", "C 0.890 -0.890 -2.675", "C 0.890 0.890 2.675"]}, "lattice_strain": {"method": "r²SCAN in VASP 6.6.1 (our patched build): the doped cell's stress, less the undoped cell's and corrected for the plane waves' cutoff and the forces left on its atoms, over the host's stiffness. This is the strain that would free the cell, to first order, averaged over the dopant's orientations. It includes the free carriers' own effect. The bands below are at the undoped lattice, and the gap's further change is the undoped host's under this strain, in r²SCAN.", "known_error": "Against measured lattices, for 17 dopants in Si, Ge, diamond, GaAs, GaSb and two oxides, the median error in the strain over the dopants' density was 0.25 Å³, or 9%, with every sign right, which passed our check. In those oxides, Nb's in SrTiO₃ was 1% too large, and Sn's in In₂O₃ 37% too small. It has no layered host.", "mean_linear_strain_percent": 0.842, "linear_strain_over_the_dopants'_density_ang3": 3.04, "gap's_further_change_eV": -0.058}, "bands": {"method": "Each method is a self-consistent run in VASP 6.6.1 (our patched build) on the structure above, with a Gaussian smearing of 0.08 eV and no spin–orbit coupling. Our own script unfolds its orbitals by projecting them on the host's Bloch states. A doped cell's band edge is where most of the weight of the host's edge state has gone, so the dopant's own states may lie in the gap beyond it. Where the dopant splits degenerate states, an edge or valley is the mean of those that fold onto one k-point of the cell. Changes are from the same cell with no dopant, and an edge's own shift is against the mean potential at the cores of the host's atoms beyond the dopant's neighbours. A share on an atom is that of the weight within all the atoms' spheres. Carriers count as free where over half of their orbital (or 35%, if that gives a whole number of them) lies on the host's few states nearest the edge, or nearly all on its nearest dozen, and the edge itself holds some. Two filled orbitals that share one such state evenly count as one. The plane waves reach 430 eV, with the PAW files C_GW and Si_GW. The array folds host states near the conduction edge onto each other, and the dopant's self-consistent potential mixes them. The scattering potential is the root-mean-square matrix element between those that first become nearly level, about 0.00 eV from the edge and 0.88 Å⁻¹ apart, times the cell's volume. Where a second band is nearly level at the same wavevector, the mean includes the element with it too, which may be zero by symmetry. In the Born approximation the rate of scattering between them goes as its square. It isn't a mobility, and says nothing of scattering between other states. It's left out where the dopant mixes them strongly with further levels.", "known_error": "For 11 isovalent dopants in tetrahedral hosts and In₂O₃, HSE06's change of gap, with the lattice free, always had the measured sign, and a median error of 0.02 eV, or 18% (15 to 34% in the meta-GGAs). It missed our check on the differences between one host's dopants. In our tests on F in ZnO and Al in Si, a cutoff of 620 eV with finer grids moved the meta-GGAs' change of gap, Fermi level and mass by at most 1%. For Al in 54 atoms of Si, a finer k-mesh moved HSE06's by 3%, 1% and under 1%. The array's shape matters. For 147 dopants in two shapes of cell, scaled to one concentration, r²SCAN's change of gap differed by a median of 0.012 eV (28% of it), and for one in ten by over 0.04 eV, or more than its own size.", "HSE06, a screened hybrid": {"k_mesh": "3×3×3, through Γ", "spin": "It was run without spin.", "outcome": "It gives no free carriers.", "undoped_gap_eV": 5.295, "gap_change_eV": -0.181, "conduction_edge": {"shift_eV": -0.058, "weight_kept_percent": 97, "on_the_dopant_percent": 4.4, "split_between": [{"shift_eV": -0.141, "weight_percent": 46}, {"shift_eV": 0.017, "weight_percent": 51}]}, "valence_edge": {"shift_eV": 0.123, "weight_kept_percent": 94, "on_the_dopant_percent": 3.3}, "gap_between_the_cell's_filled_and_empty_bands_at_the_k_points_run_eV": 5.028, "scattering_potential_for_electrons_eV_ang3": 29.0, "notes": ["The cell's own gap is narrower than that between these edges, since other states lie between them."]}, "r²SCAN, a meta-GGA": {"k_mesh": "6×6×6, shifted off Γ", "spin": "It was run without spin.", "outcome": "It gives no free carriers.", "undoped_gap_eV": 4.331, "gap_change_eV": -0.167, "conduction_edge": {"shift_eV": -0.043, "weight_kept_percent": 97, "on_the_dopant_percent": 4.0, "split_between": [{"shift_eV": -0.111, "weight_percent": 49}, {"shift_eV": 0.026, "weight_percent": 48}]}, "valence_edge": {"shift_eV": 0.124, "weight_kept_percent": 94, "on_the_dopant_percent": 3.3}, "gap_between_the_cell's_filled_and_empty_bands_at_the_k_points_run_eV": 4.093, "conduction_band_at_the_level_that_one_electron_for_each_dopant_would_reach": {"slope_over_the_undoped_band's": 0.93, "at_each_pair_of_k_points": [0.91, 0.94], "with_only_the_seven_nearest_put_down_to_the_array": 0.93, "with_the_array's_own_slowing": 0.93, "weight_kept_percent": 91, "on_the_dopant_percent": 3.4, "mostly_in_its_shell": "d", "on_the_replaced_atom_when_undoped_percent": 1.6}, "scattering_potential_for_electrons_eV_ang3": 25.0, "notes": ["The cell's own gap is narrower than that between these edges, since other states lie between them."]}, "TASK, a meta-GGA made for band gaps": {"k_mesh": "6×6×6, shifted off Γ", "spin": "It was run without spin.", "outcome": "It gives no free carriers.", "undoped_gap_eV": 4.302, "gap_change_eV": -0.154, "conduction_edge": {"shift_eV": -0.029, "weight_kept_percent": 97, "on_the_dopant_percent": 3.6, "split_between": [{"shift_eV": -0.093, "weight_percent": 51}, {"shift_eV": 0.041, "weight_percent": 46}]}, "valence_edge": {"shift_eV": 0.125, "weight_kept_percent": 95, "on_the_dopant_percent": 3.1}, "gap_between_the_cell's_filled_and_empty_bands_at_the_k_points_run_eV": 4.081, "conduction_band_at_the_level_that_one_electron_for_each_dopant_would_reach": {"slope_over_the_undoped_band's": 1.01, "at_each_pair_of_k_points": [1.0, 1.01], "with_only_the_seven_nearest_put_down_to_the_array": 0.99, "with_the_array's_own_slowing": 0.93, "weight_kept_percent": 91, "on_the_dopant_percent": 2.9, "mostly_in_its_shell": "d", "on_the_replaced_atom_when_undoped_percent": 1.6}, "scattering_potential_for_electrons_eV_ang3": 24.0, "notes": ["The cell's own gap is narrower than that between these edges, since other states lie between them."]}, "LAK, a meta-GGA made for gaps and bonding": {"k_mesh": "6×6×6, shifted off Γ", "spin": "It was run without spin.", "outcome": "It gives no free carriers.", "undoped_gap_eV": 4.748, "gap_change_eV": -0.181, "conduction_edge": {"shift_eV": -0.046, "weight_kept_percent": 97, "on_the_dopant_percent": 4.1, "split_between": [{"shift_eV": -0.11, "weight_percent": 52}, {"shift_eV": 0.028, "weight_percent": 45}]}, "valence_edge": {"shift_eV": 0.136, "weight_kept_percent": 94, "on_the_dopant_percent": 3.4}, "gap_between_the_cell's_filled_and_empty_bands_at_the_k_points_run_eV": 4.5, "conduction_band_at_the_level_that_one_electron_for_each_dopant_would_reach": {"slope_over_the_undoped_band's": 1.03, "at_each_pair_of_k_points": [1.07, 1.01], "with_only_the_seven_nearest_put_down_to_the_array": 1.02, "with_the_array's_own_slowing": 0.93, "weight_kept_percent": 92, "on_the_dopant_percent": 3.3, "mostly_in_its_shell": "d", "on_the_replaced_atom_when_undoped_percent": 1.6}, "scattering_potential_for_electrons_eV_ang3": 25.0, "notes": ["The cell's own gap is narrower than that between these edges, since other states lie between them."]}, "agreement": "The methods agree on the number of free carriers. At the undoped lattice the gap narrows in HSE06, r²SCAN, TASK and LAK."}, "run_times": ["PBEsol relaxation of a doped cell in VASP, 6 runs (64 atoms): 80 to 201 s each on 8 vCPUs (AMD EPYC, Intel Xeon).", "r²SCAN relaxation of a doped cell in VASP (64 atoms): 245 s on 8 vCPUs (AMD EPYC).", "r²SCAN relaxation of a doped cell in VASP (64 atoms): 519 s on 32 vCPUs (AMD EPYC).", "r²SCAN stress of the doped cell in VASP (64 atoms): 306 s on 8 vCPUs (AMD EPYC).", "r²SCAN stress of the undoped cell in VASP (64 atoms): 388 s on 8 vCPUs (AMD EPYC).", "r²SCAN bands of the doped cell in VASP (64 atoms): 272 s on 8 vCPUs (AMD EPYC).", "r²SCAN bands of the undoped cell in VASP (64 atoms): 96 s on 32 vCPUs (AMD EPYC).", "TASK bands of the doped cell in VASP (64 atoms): 258 s on 8 vCPUs (AMD EPYC).", "TASK bands of the undoped cell in VASP (64 atoms): 151 s on 32 vCPUs (AMD EPYC).", "LAK bands of the doped cell in VASP (64 atoms): 434 s on 8 vCPUs (AMD EPYC).", "LAK bands of the undoped cell in VASP (64 atoms): 108 s on 32 vCPUs (AMD EPYC).", "HSE06 bands of the doped cell in VASP (64 atoms): 1,900 s on 32 vCPUs (AMD EPYC).", "HSE06 bands of the undoped cell in VASP (64 atoms): 1,536 s on 32 vCPUs (AMD EPYC)."]}